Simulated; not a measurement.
{"formula": "AgI", "space_group": "P6_3mc", "property": "relaxed structure and ground state", "method": {"name": "vdW-DF2", "program": "VASP 6.6.1", "in_general": "The crystal is relaxed with density functional theory in VASP, a plane-wave PAW code, using vdW-DF2, a nonlocal van der Waals functional, with spin. DFT starts from a learned potential's guess (PET-MAD or PET-OMat) where that lies near the starting structure, and from the starting structure too where the guess goes far. A few collinear magnetic orders are tried wherever a moment survives, and the relaxation keeps the starting symmetry unless such an order lowers it. All this is at 0 K, for perfectly ordered crystals, without zero-point energy, spin–orbit coupling or a Hubbard U. VASP gives the energies, forces and stresses, and our own optimiser moves the atoms and the cell, with the stress corrected for the finite cutoff.", "caveats": ["Spin–orbit coupling, which is left out, may narrow this gap. In our tests on 207 iodides, pooled over methods from PBE and r²SCAN to hybrids and G₀W₀, it took 0.2 eV off the gap in the median, and up to 0.5."]}, "structure": {"cell": {"a": 4.832, "c": 7.952}, "sites": [["Ag", "2b", "1/3", "2/3", 0], ["I", "2b", "1/3", "2/3", 0.3726]], "relaxed_in": "vdW-DF2", "starting_structure": "a measured one from the Crystallography Open Database", "before_relaxation": {"space_group": "P6_3mc", "cell": {"a": 4.59, "c": 7.52}, "sites": [["Ag", "2b", "1/3", "2/3", 0], ["I", "2b", "1/3", "2/3", 0.37]]}}, "values": {"volume_Å3_per_atom": 40.19, "density_g_per_cm3": 4.85, "formation_energy_eV_per_atom": -0.315, "band_gap_eV": 1.1, "least_direct_gap_eV": 1.1, "magnetic_order": "none"}, "measured": ["Measured at an unlisted temperature: a = 4.590 Å and c = 7.520 Å (Helmholz, The Journal of Chemical Physics, 1935; COD 1011025). Cells that old were often given in kX units, and so may be 0.2% too short. The relaxed volume is 17.2% larger. In the measured cell, the relaxed fractional coordinates put every atom within 0.01 Å of its measured place."], "notes_on_the_results": {"notes": ["Relaxed AgI: space group P6_3mc, 4 atoms in the primitive cell, 40.19 Å³ per atom, 4.85 g/cm³", "Neighbours: Ag has 4 I (1 at 2.96 and 3 at 2.97 Å) [AgI₄ tetrahedron]. I has 4 Ag (1 at 2.96 and 3 at 2.97 Å).", "Formation energy: −0.315 eV per atom, from fcc Ag (space group Fm-3m) and solid I₂ (space group Cmce).", "Magnetism: no moments. No lower state came from starting with parallel or opposed spins.", "Band gap (vdW-DF2): 1.10 eV, direct, at Γ. Spin–orbit coupling, which is left out, may narrow this gap. In our tests on 207 iodides, pooled over methods from PBE and r²SCAN to hybrids and G₀W₀, it took 0.2 eV off the gap in the median, and up to 0.5."]}, "run_times": {"this_calculation": ["The learned potential PET-MAD, first guess at the structure, which DFT may not use (4 atoms): 11 s on 4 vCPUs (AMD EPYC).", "VASP, vdW-DF2 single point, 3 runs (4 atoms, 48 k-points, light settings): from 23 s to 30 s (both of those: spin-polarised) on 16 vCPUs (AMD EPYC), summing to 77 s.", "The learned potential PET-OMat, finite-difference Hessian to precondition DFT's relaxation, 2 runs (4 atoms): 7 to 9 s each on 4 vCPUs (Intel Xeon).", "VASP, vdW-DF2 relaxation, 2 runs (4 atoms, 4 steps): 73 s (48 k-points) and 1.9 min (144 k-points) on 16 vCPUs (AMD EPYC).", "VASP, vdW-DF2 single point with band energies (4 atoms, 75 k-points, bands at 63 k-points): 45 s on 16 vCPUs (AMD EPYC).", "Together these used 85 vCPU-minutes."]}}